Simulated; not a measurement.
{"material": "amorphous SiO₂/largely crystalline HfO₂ with an oxide layer of 75% Ti and 25% Yb", "family": "dipole layers between amorphous silica and largely crystalline hafnia", "design": {"dopant": "Ti", "codopant": "Yb", "share": 25}, "added_cations_1e14_per_cm2": {"Ti": 5.44, "Yb": 1.81}, "method": "Learned potentials made this structure. NEP89 quenched the two films, and PET-MAD relaxed them, and then, with every mass set to 25 u, melted the middle of the stack at 5000 K, held it at 3200 K for 4.5 ps, cooled it to 1400 K in 9 ps and then to 100 K, and relaxed it. r²SCAN in VASP at 420 eV (PAW, Γ point, dipole correction) then relaxed it for up to 12 steps, towards 0.12 eV/Å. Atoms tagged 0 stayed where the potentials put them, and those tagged 2 moved as one body. A threshold shift is the vacuum step of a blank, which is the same stack with a layer of HfO₂, less this stack's. The learned potential is poor for open 4f shells, so it melted Lu in place of Yb, and only the DFT relaxation tells the two apart. There Yb is trivalent, with its 4f electrons held in the core, so their levels are left out of the gap. Our DFT code has no PAW file of Eu, Gd or Yb with 4f in the core, so VASP calculated these cells. The undoped ones are our DFT code's.", "check_against_measurements": "This method missed its check: for six elements, differences between mean shifts were 0.32 V off, where 0.25 was allowed and predicting no change gives 0.44. That supports a large change's direction, and not its size. The other quantities are unchecked. Measured with Ti alone, in other stacks: about +0.25 V for 1 nm of its oxide (Maeng et al., Applied Physics Letters 96, 082905, 2010). No measured shift was compared for Yb.", "limits": "There is no silicon channel, gate metal or fixed charge, and the layer was put at the interface by hand. The potentials have no explicit long-range electrostatics. PET-MAD's energies favour large dipoles more than r²SCAN's do, so it probably exaggerates differences between layers. The slab's free faces can set its gap. The melt's height is fixed by an assumed volume for each oxide, which the added thickness mostly repeats.", "note": "This is one small glass. Its step scatters from glass to glass by 0.6 to 1.2 V, depending on the layer, so only the mean of many is a prediction. A state's shares are of its weight inside VASP's PAW spheres, and another division would give other shares.", "zero_of_the_shifts": "The blank only adds HfO₂ to HfO₂, which should shift nothing, yet its vacuum step lies 0.26 ± 0.05 V from that of the stack with no layer, for an unknown cause. So the zero of these shifts is unsure by about that much, and those from the blank were mostly more negative than the measured ones. This layer's mean shift is negative from the blank and positive from the stack with no layer, so the calculation doesn't show which way it moves a threshold.", "threshold_shift_of_all_cells_V": {"mean": -0.087, "standard_error": 0.07, "cells": 126, "mean_from_the_stack_with_no_layer": 0.182}, "r2SCAN": {"vacuum_step_hafnia_less_silica_eV": -2.291, "slab_gap_eV": 3.761, "highest_filled_state_shares": {"O": 0.94, "Si": 0.01, "Hf": 0.0, "Ti": 0.05, "Yb": 0.0}, "lowest_empty_state_shares": {"O": 0.06, "Si": 0.0, "Hf": 0.02, "Ti": 0.91, "Yb": 0.0}, "threshold_shift_V": 1.188, "largest_force_left_eV_per_angstrom": 0.112, "dopants": {"Ti": {"effective_coordination_number": 4.02, "oxygen_bond_angstrom": 1.842, "share_of_its_oxygens_on_Si": 0.48, "share_of_its_oxygens_on_Hf": 0.29}, "Yb": {"effective_coordination_number": 5.65, "oxygen_bond_angstrom": 2.2, "share_of_its_oxygens_on_Si": 0.0, "share_of_its_oxygens_on_Hf": 0.83}}, "Si_O_Si_bridges": 42, "oxygens_on_one_Si": 12, "O_O_bonds": 0}, "structure_from_the_learned_potentials": {"cell_angstrom": [10.5, 10.5, 29.0], "elements": "O Si O Si O O Si Si O Si O Si O O O O Si O O O O Si Si O O O Si O O O O O Si O O O O Si O O O O Si O O Si Si Si O O O Si O O Si O O O O O O Si Si O O O O O Si Si Si Si O O O O O Hf O Hf O Hf O O O O Hf O O O Hf O O O Hf Hf O O O O O Hf O O O Hf O O O O O Hf Hf Hf Hf Hf Hf O O Hf O O O O Hf Hf O Hf O O Hf O Hf O O O O Hf Hf Hf O O O O Ti O Ti O O Ti O O Yb O O O Ti Ti Ti O O Yb O O O O O", "tags": "11000111100000111010100001100110101010001001010000001100100111111111110012121112111122121221121111122122122212211212212221221212222211112212121111111111111111111111111", "positions_angstrom": [[2.502, 0.321, 12.651], [6.762, 1.156, 10.603], [5.775, 4.204, 5.529], [0.482, 7.724, 6.172], [7.397, 4.171, 7.539], [2.912, 3.612, 9.893], [4.673, 8.662, 11.795], [10.035, 10.11, 14.325], [3.313, 5.477, 11.761], [7.151, 4.893, 6.092], [1.87, 5.605, 8.408], [2.647, 4.184, 8.418], [4.549, 8.046, 6.43], [10.038, 4.964, 7.404], [6.906, 2.419, 9.592], [6.8, 5.437, 10.766], [6.327, 6.709, 9.87], [0.224, 9.252, 5.628], [7.66, 7.641, 9.629], [6.677, 8.81, 7.543], [3.267, 2.93, 12.409], [1.114, 0.074, 6.081], [10.056, 5.0, 5.773], [2.691, 8.866, 8.334], [0.391, 0.531, 7.449], [1.071, 4.232, 11.584], [2.666, 4.042, 11.431], [0.072, 7.45, 7.748], [1.223, 1.496, 5.3], [10.18, 5.802, 9.899], [0.279, 1.574, 11.931], [8.544, 4.627, 5.268], [2.495, 8.976, 9.946], [0.797, 4.043, 5.292], [5.757, 3.353, 16.412], [3.434, 2.932, 5.584], [6.848, 10.221, 9.825], [5.918, 7.465, 7.061], [4.088, 4.281, 7.683], [10.306, 6.548, 5.29], [1.232, 6.612, 12.97], [8.363, 1.619, 7.634], [0.286, 5.98, 8.428], [9.234, 3.471, 10.821], [2.669, 10.062, 6.134], [0.187, 7.97, 16.247], [9.507, 0.617, 8.256], [7.537, 9.067, 8.889], [5.611, 6.534, 8.354], [2.092, 7.518, 6.12], [8.942, 9.605, 8.361], [4.738, 3.371, 6.486], [8.062, 1.255, 11.609], [9.837, 1.224, 9.673], [7.131, 2.637, 8.024], [1.788, 3.089, 7.546], [9.079, 8.153, 16.516], [5.706, 2.26, 7.257], [6.842, 6.506, 6.124], [8.923, 6.174, 14.814], [3.854, 9.534, 10.66], [9.456, 1.893, 11.063], [2.517, 6.868, 12.054], [5.485, 9.646, 12.782], [6.394, 8.325, 15.37], [2.133, 7.525, 10.595], [3.598, 7.87, 12.73], [1.317, 9.998, 10.446], [1.08, 0.149, 11.929], [10.14, 4.763, 11.129], [1.808, 2.898, 5.908], [3.081, 8.616, 6.768], [3.482, 0.498, 18.05], [1.991, 9.011, 23.728], [3.626, 3.076, 17.998], [5.492, 9.009, 23.724], [9.092, 8.014, 19.631], [0.267, 6.829, 19.63], [0.684, 8.141, 17.804], [3.742, 2.611, 23.29], [7.193, 7.12, 13.107], [3.71, 1.709, 19.617], [0.213, 0.136, 18.136], [1.914, 2.788, 19.853], [3.744, 4.081, 21.899], [7.244, 4.08, 21.908], [5.35, 4.366, 18.201], [2.0, 6.568, 23.672], [5.474, 7.985, 19.867], [0.241, 4.084, 21.911], [7.241, 2.607, 23.294], [8.749, 3.369, 16.166], [5.43, 0.24, 19.946], [8.991, 6.567, 23.679], [3.772, 6.957, 19.619], [0.176, 1.612, 19.509], [0.518, 9.292, 15.365], [1.982, 8.056, 19.929], [2.008, 5.486, 20.088], [1.995, 3.76, 23.72], [7.246, 1.354, 21.708], [5.488, 9.503, 18.229], [3.75, 6.609, 21.714], [0.234, 1.358, 21.713], [0.478, 4.047, 14.646], [5.494, 5.198, 22.196], [0.239, 9.329, 21.914], [7.244, 6.607, 21.717], [5.389, 7.576, 10.85], [3.74, 9.329, 21.907], [8.99, 3.758, 23.728], [6.226, 10.253, 14.594], [1.981, 4.272, 18.45], [3.743, 7.86, 23.3], [2.044, 9.528, 18.516], [0.241, 7.862, 23.307], [8.992, 5.199, 22.204], [1.995, 0.287, 20.094], [5.493, 1.315, 23.66], [7.242, 7.859, 23.304], [3.74, 1.354, 21.708], [9.001, 0.216, 20.074], [7.244, 9.326, 21.909], [5.493, 6.565, 23.673], [8.882, 9.425, 18.239], [0.24, 2.611, 23.298], [5.673, 2.749, 19.415], [5.493, 10.443, 22.191], [0.244, 6.61, 21.722], [8.99, 9.01, 23.732], [1.99, 10.446, 22.196], [5.489, 3.757, 23.72], [7.213, 6.815, 19.571], [7.113, 8.318, 18.132], [5.292, 10.423, 16.382], [9.008, 5.539, 20.044], [1.99, 1.319, 23.664], [8.99, 10.447, 22.197], [7.29, 1.496, 19.644], [1.995, 5.2, 22.198], [7.386, 0.32, 18.049], [8.988, 1.316, 23.671], [8.883, 2.703, 19.394], [5.456, 5.462, 20.031], [7.49, 5.496, 12.509], [5.379, 1.406, 11.352], [0.096, 5.742, 14.182], [0.836, 6.67, 15.618], [3.683, 5.575, 18.077], [0.378, 2.546, 15.698], [7.251, 1.448, 14.771], [9.399, 5.464, 12.39], [4.072, 1.743, 16.237], [8.471, 9.533, 14.31], [0.371, 5.514, 18.115], [0.105, 9.736, 12.852], [7.232, 3.146, 15.207], [7.914, 7.752, 14.744], [4.035, 1.302, 12.572], [2.055, 2.069, 15.734], [7.129, 5.393, 18.059], [9.083, 4.357, 18.034], [7.027, 4.192, 13.681], [4.685, 1.236, 14.239], [10.074, 1.14, 14.811], [0.46, 2.944, 17.739], [3.728, 8.431, 18.074]]}, "structure_after_r2SCAN": {"cell_angstrom": [10.5, 10.5, 29.0], "elements": "O Si O Si O O Si Si O Si O Si O O O O Si O O O O Si Si O O O Si O O O O O Si O O O O Si O O O O Si O O Si Si Si O O O Si O O Si O O O O O O Si Si O O O O O Si Si Si Si O O O O O Hf O Hf O Hf O O O O Hf O O O Hf O O O Hf Hf O O O O O Hf O O O Hf O O O O O Hf Hf Hf Hf Hf Hf O O Hf O O O O Hf Hf O Hf O O Hf O Hf O O O O Hf Hf Hf O O O O Ti O Ti O O Ti O O Yb O O O Ti Ti Ti O O Yb O O O O O", "tags": "11000111100000111010100001100110101010001001010000001100100111111111110012121112111122121221121111122122122212211212212221221212222211112212121111111111111111111111111", "positions_angstrom": [[2.46, 0.342, 12.626], [6.735, 1.151, 10.595], [5.775, 4.204, 5.529], [0.482, 7.724, 6.172], [7.397, 4.171, 7.539], [2.886, 3.626, 9.907], [4.627, 8.649, 11.791], [9.926, 10.074, 14.261], [3.251, 5.521, 11.76], [7.151, 4.893, 6.092], [1.87, 5.605, 8.408], [2.647, 4.184, 8.418], [4.549, 8.046, 6.43], [10.038, 4.964, 7.404], [6.889, 2.421, 9.592], [6.762, 5.408, 10.74], [6.3, 6.71, 9.874], [0.224, 9.252, 5.628], [7.631, 7.651, 9.658], [6.677, 8.81, 7.543], [3.248, 2.985, 12.43], [1.114, 0.074, 6.081], [10.056, 5.0, 5.773], [2.691, 8.866, 8.334], [0.391, 0.531, 7.449], [1.03, 4.239, 11.607], [2.628, 4.075, 11.435], [0.072, 7.45, 7.748], [1.223, 1.496, 5.3], [10.168, 5.799, 9.9], [0.24, 1.592, 11.932], [8.544, 4.627, 5.268], [2.462, 8.996, 9.934], [0.797, 4.043, 5.292], [5.585, 3.328, 16.41], [3.434, 2.932, 5.584], [6.835, 10.222, 9.816], [5.918, 7.465, 7.061], [4.088, 4.281, 7.683], [10.306, 6.548, 5.29], [1.165, 6.617, 13.0], [8.363, 1.619, 7.634], [0.286, 5.98, 8.428], [9.193, 3.48, 10.826], [2.669, 10.062, 6.134], [0.038, 7.973, 16.239], [9.507, 0.617, 8.256], [7.537, 9.067, 8.889], [5.611, 6.534, 8.354], [2.092, 7.518, 6.12], [8.942, 9.605, 8.361], [4.738, 3.371, 6.486], [8.026, 1.262, 11.614], [9.813, 1.228, 9.678], [7.131, 2.637, 8.024], [1.788, 3.089, 7.546], [8.929, 8.185, 16.505], [5.706, 2.26, 7.257], [6.842, 6.506, 6.124], [8.821, 6.131, 14.834], [3.828, 9.529, 10.653], [9.417, 1.901, 11.06], [2.439, 6.901, 12.069], [5.46, 9.614, 12.778], [6.278, 8.286, 15.343], [2.05, 7.568, 10.616], [3.53, 7.897, 12.738], [1.298, 10.044, 10.414], [1.038, 0.167, 11.902], [10.102, 4.771, 11.133], [1.808, 2.898, 5.908], [3.081, 8.616, 6.768], [3.304, 0.52, 18.05], [1.764, 9.107, 23.67], [3.414, 3.11, 17.961], [5.265, 9.105, 23.666], [8.896, 8.063, 19.568], [0.061, 6.884, 19.583], [0.53, 8.153, 17.792], [3.516, 2.708, 23.232], [7.062, 7.015, 13.091], [3.495, 1.769, 19.573], [-0.006, 0.155, 18.11], [1.697, 2.851, 19.812], [3.518, 4.177, 21.841], [7.017, 4.176, 21.85], [5.14, 4.398, 18.145], [1.774, 6.664, 23.614], [5.259, 8.02, 19.815], [0.014, 4.18, 21.853], [7.014, 2.703, 23.236], [8.58, 3.346, 16.137], [5.222, 0.301, 19.93], [8.764, 6.663, 23.621], [3.549, 6.998, 19.563], [-0.038, 1.659, 19.454], [0.393, 9.267, 15.327], [1.769, 8.118, 19.918], [1.797, 5.551, 20.038], [1.768, 3.856, 23.662], [7.019, 1.451, 21.65], [5.277, 9.53, 18.233], [3.523, 6.705, 21.655], [0.007, 1.454, 21.655], [0.391, 4.025, 14.693], [5.268, 5.294, 22.138], [0.012, 9.426, 21.856], [7.018, 6.704, 21.659], [5.343, 7.547, 10.861], [3.513, 9.425, 21.849], [8.763, 3.854, 23.67], [6.073, 10.207, 14.611], [1.772, 4.315, 18.412], [3.516, 7.956, 23.242], [1.842, 9.566, 18.505], [0.014, 7.959, 23.249], [8.765, 5.295, 22.145], [1.768, 0.362, 20.049], [5.266, 1.411, 23.602], [7.015, 7.956, 23.246], [3.514, 1.45, 21.65], [8.771, 0.275, 20.026], [7.017, 9.423, 21.851], [5.266, 6.661, 23.615], [8.649, 9.468, 18.2], [0.013, 2.707, 23.24], [5.463, 2.798, 19.366], [5.266, 10.539, 22.132], [0.017, 6.706, 21.664], [8.763, 9.107, 23.674], [1.763, 10.543, 22.138], [5.262, 3.853, 23.662], [7.0, 6.851, 19.517], [6.908, 8.352, 18.104], [5.079, 10.361, 16.368], [8.781, 5.604, 19.996], [1.763, 1.415, 23.606], [8.763, 10.543, 22.139], [7.071, 1.55, 19.599], [1.768, 5.296, 22.14], [7.143, 0.348, 18.032], [8.761, 1.412, 23.613], [8.663, 2.739, 19.318], [5.236, 5.515, 19.98], [7.415, 5.397, 12.486], [5.345, 1.385, 11.344], [0.008, 5.719, 14.187], [0.711, 6.662, 15.645], [3.47, 5.6, 18.044], [0.204, 2.5, 15.698], [7.158, 1.331, 14.874], [9.341, 5.449, 12.405], [3.908, 1.722, 16.218], [8.386, 9.45, 14.204], [0.156, 5.539, 18.098], [0.061, 9.736, 12.807], [7.058, 3.067, 15.2], [7.798, 7.703, 14.692], [3.986, 1.336, 12.549], [1.877, 1.971, 15.758], [6.912, 5.421, 18.02], [8.87, 4.393, 17.972], [6.912, 4.077, 13.649], [4.611, 1.238, 14.238], [9.918, 1.104, 14.767], [0.261, 2.963, 17.711], [3.509, 8.468, 18.068]]}, "run_times": ["melt and quench of 2 cells with the learned potential PET-MAD, 64 runs (167 atoms): 2,597 to 5,814 s each on 4 vCPUs (AMD EPYC, Intel Xeon).", "r²SCAN relaxation in VASP, 128 runs (167 atoms): 1,083 to 16,173 s each on 16 vCPUs (AMD EPYC, Intel Xeon).", "HSE06 single point in VASP, 4 runs (167 atoms): 1,856 to 2,210 s each on 16 vCPUs (AMD EPYC, Intel Xeon)."]}